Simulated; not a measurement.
{"formula": "La2CdO4", "space_group": "C2/m", "property": "relaxed structure and formation energy", "method": {"name": "r²SCAN", "program": "dft", "known_error": "On oxides and halides in our tests, it missed measured formation enthalpies by 0.07 eV per atom and volumes by 1% on average. Its competing phases and elements may have used any of our builds. Put on one zero, their energies agreed within 0.13 meV per atom in nine of ten, but about one magnetic run in fifty ended in another state."}, "notes": ["A learned potential took the relaxation's first steps, and DFT finished it. No distortion of lower symmetry was looked for, except any that an order of spins or orbitals brings, so the crystal may be unstable against one.", "The hull is built from a list of measured and predicted phases of these elements, in the same method. Most of those were relaxed by a learned potential and then loosely by DFT, which in a few left the potential's cell as it was.", "A label such as La1 counts that element's sites, in the structure's order.", "The formation energy is relative to double hcp La, hcp Cd and O₂ molecules.", "Our list of phases has no other structure of this formula, so none was compared.", "The gap in r²SCAN is typically 20 to 30% too narrow, by our tests."], "structure": {"cell": {"a": 14.32, "b": 3.829, "c": 10.565, "beta": 121.81}, "sites": [["La", "4i", 0.1134, 0, 0.4552], ["La", "4i", 0.3428, 0, 0.1879], ["Cd", "4i", 0.352, 0, 0.7925], ["O", "4i", 0.0812, 0, 0.6532], ["O", "4i", 0.2548, 0, 0.3664], ["O", "4i", 0.295, 0, 0.9353], ["O", "4i", 0.4568, 0, 0.7125]], "relaxed_in": "r²SCAN", "before_relaxation": {"source": "a calculated one, made by putting other elements into a structure from the Materials Project or the Crystallography Open Database and relaxing it with the learned potential PET-OMat", "space_group": "C2/m", "cell": {"a": 14.363, "b": 3.856, "c": 10.621, "beta": 121.99}, "sites": [["La", "4i", 0.1133, 0, 0.4555], ["La", "4i", 0.342, 0, 0.1888], ["Cd", "4i", 0.3547, 0, 0.7954], ["O", "4i", 0.082, 0, 0.6534], ["O", "4i", 0.2558, 0, 0.3687], ["O", "4i", 0.2959, 0, 0.9376], ["O", "4i", 0.4584, 0, 0.7119]]}}, "values": {"formation_energy_eV_per_atom": -2.949, "energy_above_hull_meV_per_atom": 41, "cohesive_energy_eV_per_atom": 5.85, "band_gap_eV": 2.75, "gap_is_direct": true, "least_direct_gap_eV": 2.75, "density_g_per_cm3": 6.13, "volume_Å3_per_atom": 17.58, "magnetic_order": "none", "dimensions_of_bonding": 3, "is_polar": false, "nearest_neighbours_Å": {"Cd–O": 2.06, "La–O": 2.37}, "neighbours": {"La1": "7 O at 2.37 to 2.65 Å and 3 Cd (1 at 3.40 and 2 at 3.48 Å)", "La2": "7 O at 2.38 to 2.77 Å", "Cd": "4 O (1 at 2.06, 1 at 2.07 and 2 at 2.47 Å, the nearest two 162° apart) and 5 La (1 at 3.40 and 4 at 3.48 Å)", "O1": "4 La (1 at 2.37, 1 at 2.39 and 2 at 2.40 Å)", "O2": "2 Cd at 2.47 Å and 4 La (1 at 2.64, 2 at 2.65 and 1 at 2.77 Å)", "O3 and O4": "1 Cd at 2.06 to 2.07 Å and 3 La at 2.38 to 2.56 Å"}, "shortest_distances_of_other_pairs_Å": {"La–La": 3.83, "Cd–Cd": 3.83}, "lowest_mixture_of_other_formulas": [{"formula": "La2O3", "space_group": "P-3m1", "share_of_atoms": 0.714, "formation_energy_eV_per_atom": -3.683, "structure_is_from": "the Materials Project"}, {"formula": "CdO", "space_group": "Fm-3m", "share_of_atoms": 0.286, "formation_energy_eV_per_atom": -1.257, "structure_is_from": "the Materials Project"}], "energy_above_that_mixture_meV_per_atom": 41}, "notes_on_the_results": {"notes": ["Through its 7 O, La1 shares edges with 9 La and 3 Cd, and corners with 1 La and 2 Cd. Through its 7 O, La2 shares edges with 8 La and 2 Cd, and corners with 1 La and 2 Cd. Through its 4 O, Cd shares edges with 5 La, and corners with 4 La and 2 Cd (Cd–O–Cd 101°).", "The relaxed crystal is itself among the listed phases, one built by analogy with a form of La₂HgO₄.", "No moments survive from a start with parallel spins.", "The band gap is direct, at Γ. The valence bands are as high at the zone-boundary point k = (0, 0, 0.5), to within 0.01 eV. Here k is in the reciprocal axes of the conventional cell."]}, "run_times": {"relaxation_and_ground_state": ["The learned potential PET-MAD, first guess at the structure, which DFT may not use (14 atoms): 16 s on 4 vCPUs (AMD EPYC).", "r²SCAN single point, 2 runs (14 atoms): 17 s (48 k-points, spin-polarised) and 26 s (160 k-points) on 4 vCPUs.", "r²SCAN relaxation (14 atoms, 48 k-points, 6 steps): 19 s on 4 vCPUs (AMD EPYC).", "r²SCAN single point with band energies, 2 runs (14 atoms, 48 k-points): 15 s (bands at 83 k-points) and 26 s (bands at 20 k-points) on 4 vCPUs.", "Together these used 7.9 vCPU-minutes."]}}